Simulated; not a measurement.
{"formula": "YMgPd4Sn2", "space_group": "R-3m", "property": "relaxed structure and formation energy", "method": {"name": "r²SCAN", "program": "dft", "known_error": "On alloys and other crystals with few anions or none in our tests, it missed measured formation enthalpies by 0.05 eV per atom and volumes by 1.5% on average. Its competing phases and elements may have used any of our builds. Put on one zero, their energies agreed within 0.13 meV per atom in nine of ten, but about one magnetic run in fifty ended in another state."}, "notes": ["A learned potential took the relaxation's first steps, and DFT finished it. No distortion of lower symmetry was looked for, except any that an order of spins or orbitals brings, so the crystal may be unstable against one.", "The values with spin–orbit coupling rest on a further run, with no atom moved. All the others leave it out.", "The hull is built from a list of measured and predicted phases of these elements, in the same method. Most of those were relaxed by a learned potential and then loosely by DFT, which in a few left the potential's cell as it was.", "In our tests the cohesive energies of 22 transition metals missed by 0.4 eV per atom on average, and a compound carries its elements' errors in proportion.", "The states at the Fermi level are averaged over about 0.1 eV.", "A label such as Pd1 counts that element's sites, in the structure's order.", "Our list of phases has no other structure of this formula, so none was compared.", "r²SCAN puts grey tin, the reference for Sn, about 0.1 eV per atom too far below white tin, the metal (against the real difference in Mehl et al., arXiv:2010.07168). So a metal's formation energy can be about 0.1 eV too high for each Sn atom, as our fit to measured intermetallics also finds, with a wide scatter. That changes its energy above the hull only where elemental Sn is a competing phase."], "structure": {"cell": {"a": 4.634, "c": 23.386}, "sites": [["Y", "3a", 0, 0, 0], ["Mg", "3b", 0, 0, 0.5], ["Pd", "6c", 0, 0, 0.128], ["Pd", "6c", 0, 0, 0.3864], ["Sn", "6c", 0, 0, 0.2478]], "relaxed_in": "r²SCAN", "before_relaxation": {"source": "a calculated one from the Alexandria database", "space_group": "R-3m", "cell": {"a": 4.656, "c": 23.701}, "sites": [["Y", "3a", 0, 0, 0], ["Mg", "3b", 0, 0, 0.5], ["Pd", "6c", 0, 0, 0.1282], ["Pd", "6c", 0, 0, 0.3869], ["Sn", "6c", 0, 0, 0.2481]]}}, "values": {"formation_energy_eV_per_atom": -0.757, "energy_above_hull_meV_per_atom": 32, "cohesive_energy_eV_per_atom": 4.35, "band_gap_eV": 0.0, "states_at_fermi_level_per_eV_per_atom": 0.38, "unenhanced_sommerfeld_coefficient_mJ_per_K2_per_mol_of_atoms": 0.89, "density_g_per_cm3": 8.89, "volume_Å3_per_atom": 18.12, "magnetic_order": "none", "formation_energy_with_spin_orbit_eV_per_atom": -0.751, "band_gap_with_spin_orbit_eV": 0.0, "states_at_fermi_level_with_spin_orbit_per_eV_per_atom": 0.38, "dimensions_of_bonding": 3, "is_polar": false, "nearest_neighbours_Å": {"Mg–Pd": 2.66, "Pd–Sn": 2.78, "Y–Pd": 2.95}, "neighbours": {"Y": "8 Pd (6 at 2.95 and 2 at 2.99 Å) and 6 Sn at 3.34 Å", "Mg": "8 Pd (2 at 2.66 and 6 at 2.82 Å) [cube]", "Pd1": "4 Sn (1 at 2.80 and 3 at 2.85 Å), 3 Mg at 2.82 Å, 1 Y at 2.99 Å and 6 Pd (3 at 3.20 and 3 at 3.23 Å)", "Pd2": "1 Mg at 2.66 Å, 4 Sn (3 at 2.78 and 1 at 3.24 Å), 3 Y at 2.95 Å and 3 Pd at 3.20 Å", "Sn": "8 Pd (7 at 2.78 to 2.85 and 1 at 3.24 Å), 3 Mg at 3.28 Å and 3 Y at 3.34 Å"}, "lowest_mixture_of_other_formulas": [{"formula": "MgPd2Sn", "space_group": "Fm-3m", "share_of_atoms": 0.5, "formation_energy_eV_per_atom": -0.666, "structure_is_from": "the Materials Project"}, {"formula": "YPd2Sn", "space_group": "P6_3/mmc", "share_of_atoms": 0.5, "formation_energy_eV_per_atom": -0.913, "structure_is_by_analogy": true}], "energy_above_that_mixture_meV_per_atom": 32}, "notes_on_the_results": {"notes": ["The formation energy is relative to hcp Y (ferromagnetic in r²SCAN, unlike the real metal; the moments lower that metal by about 40 meV per Y atom), hcp Mg, fcc Pd (ferromagnetic in r²SCAN, unlike the real metal; the moments lower that metal by about 10 meV per Pd atom) and grey Sn.", "The YPd₂Sn in the mixture lies 28 meV per atom below a measured form, which is in space group Fm-3m (COD 1523938).", "No lower state came from starting with parallel spins."]}, "run_times": {"relaxation_and_ground_state": ["The learned potential PET-MAD, first guess at the structure, which DFT may not use (8 atoms): 20 s on 4 vCPUs (AMD EPYC).", "r²SCAN single point, 5 runs (8 atoms): from 8 s (256 k-points, light settings) to 19 s (784 k-points) on 4 vCPUs (AMD EPYC), summing to 62 s.", "r²SCAN relaxation (8 atoms, 256 k-points, 6 steps): 19 s on 4 vCPUs (AMD EPYC).", "r²SCAN single point with band energies (8 atoms, 338 k-points, bands at 154 k-points): 26 s on 4 vCPUs (AMD EPYC).", "r²SCAN single point with density of states (8 atoms, 196 k-points, 1,568-point k-mesh for the density of states): 14 s on 4 vCPUs (AMD EPYC).", "r²SCAN+SOC single point with density of states (8 atoms, 196 k-points, 1,568-point k-mesh for the density of states): 28 s on 16 vCPUs (AMD EPYC).", "Together these used 17 vCPU-minutes."]}}